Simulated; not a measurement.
{"series": "Permittivity and gap: rutile TiO₂, as a (101) film strained 50% of the way to the lattice of an electrode", "what_changes": "the electrode", "about": "These values are gathered from the members' own records, and the series may have further members that aren't given here. A pair of members is compared in the methods that have both. The methods disagree on it if two put it in opposite orders, each by more than any stated margin, and it's otherwise too close to tell if one is within that margin. Signs are counted likewise. A percentage is null where the mean size is within the margin. Agreement between methods doesn't show that they're right.", "quantities": [{"quantity": "1000 over the static permittivity normal to the film", "methods_and_checks": ["DFT in VASP at 0 K, in small ordered cells, from structures that the learned potential PET-MAD proposed. Each functional has its own relaxations. A ferroelectric cell's permittivity is that of one frozen domain. So a dopant or strain that makes it more polar can lower it here, and yet raise it at room temperature, by bringing the Curie point nearer. No such permittivity has a check against measurements. Of the checks against measurements that bear on such cells, r²SCAN+rVV10 passed 1 and missed 3, as the members' records say. Undoped rutile TiO₂ is much too soft here. Its permittivity in r²SCAN+rVV10 is about 270 along a and 440 along c, against a measured 90 and 167 at room temperature, and 115 and 251 at 4 K (Samara and Peercy). So it probably turns polar too readily with strain or dopants. In PBEsol even the stress-free crystal distorts, by its vibration at (½, ½, ¼), which the real one doesn't."], "members": [{"member": "IrO₂", "note": "Its own record lists a doubt.", "r²SCAN+rVV10": 2.8, "PBEsol": 1.2, "LDA": 3.6}, {"member": "MoO₂", "note": "Its own record lists a doubt.", "r²SCAN+rVV10": 4.1, "PBEsol": 3.5, "LDA": 2.8}, {"member": "RhO₂", "note": "Its own record lists a doubt.", "r²SCAN+rVV10": 2.9, "PBEsol": 1.3, "LDA": 3.8}, {"member": "RuO₂", "note": "Its own record lists a doubt.", "r²SCAN+rVV10": 2.9, "PBEsol": 1.3, "LDA": 3.7}, {"member": "SnO₂", "note": "Its own record lists a doubt.", "r²SCAN+rVV10": 4.3, "PBEsol": 3.9, "LDA": 2.8}, {"member": "WO₂", "note": "Its own record lists a doubt.", "r²SCAN+rVV10": 4.7, "PBEsol": 4.1, "LDA": 3.3}], "agreement": {"margin": 0.3, "all methods": {"on_each_member's_sign": {"agree": 6, "disagree": 0}, "on_each_pair's_order": {"agree": 1, "disagree": 8, "too_close_to_tell": 6}}, "PBEsol against r²SCAN+rVV10": {"on_each_member's_sign": {"agree": 6, "disagree": 0}, "on_each_pair's_order": {"agree": 10, "disagree": 0, "too_close_to_tell": 5}, "mean_difference": -1.07, "mean_absolute_difference_as_percent_of_the_mean_size": 29.5, "mean_absolute_difference_in_changes_between_members_as_percent_of_their_mean_size": 67.1}, "LDA against r²SCAN+rVV10": {"on_each_member's_sign": {"agree": 6, "disagree": 0}, "on_each_pair's_order": {"agree": 2, "disagree": 8, "too_close_to_tell": 5}, "mean_difference": -0.283, "mean_absolute_difference_as_percent_of_the_mean_size": 30.9, "mean_absolute_difference_in_changes_between_members_as_percent_of_their_mean_size": 138.9}}}, {"quantity": "1000 over the mean static permittivity", "methods_and_checks": ["DFT in VASP at 0 K, in small ordered cells, from structures that the learned potential PET-MAD proposed. Each functional has its own relaxations. A ferroelectric cell's permittivity is that of one frozen domain. So a dopant or strain that makes it more polar can lower it here, and yet raise it at room temperature, by bringing the Curie point nearer. No such permittivity has a check against measurements. Of the checks against measurements that bear on such cells, r²SCAN+rVV10 passed 1 and missed 3, as the members' records say. Undoped rutile TiO₂ is much too soft here. Its permittivity in r²SCAN+rVV10 is about 270 along a and 440 along c, against a measured 90 and 167 at room temperature, and 115 and 251 at 4 K (Samara and Peercy). So it probably turns polar too readily with strain or dopants. In PBEsol even the stress-free crystal distorts, by its vibration at (½, ½, ¼), which the real one doesn't."], "members": [{"member": "IrO₂", "note": "Its own record lists a doubt.", "r²SCAN+rVV10": 3.6, "PBEsol": 1.9, "LDA": 4.6}, {"member": "MoO₂", "note": "Its own record lists a doubt.", "r²SCAN+rVV10": 4.1, "PBEsol": 4.0, "LDA": 2.6}, {"member": "RhO₂", "note": "Its own record lists a doubt.", "r²SCAN+rVV10": 3.9, "PBEsol": 2.1, "LDA": 5.0}, {"member": "RuO₂", "note": "Its own record lists a doubt.", "r²SCAN+rVV10": 3.9, "PBEsol": 2.1, "LDA": 4.9}, {"member": "SnO₂", "note": "Its own record lists a doubt.", "r²SCAN+rVV10": 3.9, "PBEsol": 4.1, "LDA": 2.4}, {"member": "WO₂", "note": "Its own record lists a doubt.", "r²SCAN+rVV10": 4.5, "PBEsol": 4.5, "LDA": 3.1}], "agreement": {"margin": 0.3, "all methods": {"on_each_member's_sign": {"agree": 6, "disagree": 0}, "on_each_pair's_order": {"agree": 2, "disagree": 9, "too_close_to_tell": 4}}, "PBEsol against r²SCAN+rVV10": {"on_each_member's_sign": {"agree": 6, "disagree": 0}, "on_each_pair's_order": {"agree": 6, "disagree": 0, "too_close_to_tell": 9}, "mean_difference": -0.867, "mean_absolute_difference_as_percent_of_the_mean_size": 23.4, "mean_absolute_difference_in_changes_between_members_as_percent_of_their_mean_size": 333.3}, "LDA against r²SCAN+rVV10": {"on_each_member's_sign": {"agree": 6, "disagree": 0}, "on_each_pair's_order": {"agree": 2, "disagree": 4, "too_close_to_tell": 9}, "mean_difference": -0.217, "mean_absolute_difference_as_percent_of_the_mean_size": 31.4, "mean_absolute_difference_in_changes_between_members_as_percent_of_their_mean_size": 449.0}}}, {"quantity": "the permittivity between fields of ±1 MV/cm normal to the film", "methods_and_checks": ["DFT in VASP at 0 K, in small ordered cells, from structures that the learned potential PET-MAD proposed. Each functional has its own relaxations. Of the checks against measurements that bear on such cells, r²SCAN+rVV10 passed none and missed 1, as the members' records say."], "members": [{"member": "IrO₂", "note": "Its own record lists a doubt.", "r²SCAN+rVV10": 263.0, "PBEsol": 345.0, "LDA": 230.0}, {"member": "MoO₂", "note": "The field switches it in PBEsol. Its own record lists a doubt.", "r²SCAN+rVV10": 348.0, "PBEsol": 430.0, "LDA": 321.0}, {"member": "RhO₂", "note": "Its own record lists a doubt.", "r²SCAN+rVV10": 258.0, "PBEsol": 334.0, "LDA": 224.0}, {"member": "RuO₂", "note": "Its own record lists a doubt.", "r²SCAN+rVV10": 258.0, "PBEsol": 340.0, "LDA": 226.0}, {"member": "SnO₂", "note": "The field switches it in PBEsol. Its own record lists a doubt.", "r²SCAN+rVV10": 341.0, "PBEsol": 422.0, "LDA": 330.0}, {"member": "WO₂", "note": "Its own record lists a doubt.", "r²SCAN+rVV10": 320.0, "PBEsol": 435.0, "LDA": 337.0}], "agreement": {"margin": 9.9, "all methods": {"on_each_member's_sign": {"agree": 6, "disagree": 0}, "on_each_pair's_order": {"agree": 9, "disagree": 2, "too_close_to_tell": 4}}, "PBEsol against r²SCAN+rVV10": {"on_each_member's_sign": {"agree": 6, "disagree": 0}, "on_each_pair's_order": {"agree": 9, "disagree": 1, "too_close_to_tell": 5}, "mean_difference": 86.3, "mean_absolute_difference_as_percent_of_the_mean_size": 29.0, "mean_absolute_difference_in_changes_between_members_as_percent_of_their_mean_size": 26.2}, "LDA against r²SCAN+rVV10": {"on_each_member's_sign": {"agree": 6, "disagree": 0}, "on_each_pair's_order": {"agree": 9, "disagree": 1, "too_close_to_tell": 5}, "mean_difference": -20.0, "mean_absolute_difference_as_percent_of_the_mean_size": 8.6, "mean_absolute_difference_in_changes_between_members_as_percent_of_their_mean_size": 43.1}}}, {"quantity": "the gap, in eV", "methods_and_checks": ["DFT in VASP at 0 K, in small ordered cells, from structures that the learned potential PET-MAD proposed. Each functional has its own relaxations, but for the hybrids and any G₀W₀, which are on the r²SCAN+rVV10 structures. Of the checks against measurements that bear on such cells, HSE06 passed 1 and missed none, as the members' records say."], "members": [{"member": "IrO₂", "note": "Its own record lists a doubt.", "r²SCAN+rVV10": 2.23, "PBEsol": 1.87, "LDA": 1.85, "HSE06": 3.43, "dielectric-dependent hybrid": 3.02}, {"member": "MoO₂", "note": "Its own record lists a doubt.", "r²SCAN+rVV10": 2.29, "PBEsol": 1.96, "LDA": 1.9, "HSE06": 3.47, "dielectric-dependent hybrid": 3.13}, {"member": "RhO₂", "note": "Its own record lists a doubt.", "r²SCAN+rVV10": 2.22, "PBEsol": 1.87, "LDA": 1.85, "HSE06": 3.42, "dielectric-dependent hybrid": 3.02}, {"member": "RuO₂", "note": "Its own record lists a doubt.", "r²SCAN+rVV10": 2.23, "PBEsol": 1.87, "LDA": 1.85, "HSE06": 3.42, "dielectric-dependent hybrid": 3.02}, {"member": "SnO₂", "note": "Its own record lists a doubt.", "r²SCAN+rVV10": 2.27, "PBEsol": 1.96, "LDA": 1.88, "HSE06": 3.45, "dielectric-dependent hybrid": 3.11}, {"member": "WO₂", "note": "Its own record lists a doubt.", "r²SCAN+rVV10": 2.31, "PBEsol": 1.99, "LDA": 1.92, "HSE06": 3.49, "dielectric-dependent hybrid": 3.16}], "agreement": {"margin": 0.02, "all methods": {"on_each_member's_sign": {"agree": 6, "disagree": 0}, "on_each_pair's_order": {"agree": 9, "disagree": 0, "too_close_to_tell": 6}}, "PBEsol against r²SCAN+rVV10": {"on_each_member's_sign": {"agree": 6, "disagree": 0}, "on_each_pair's_order": {"agree": 10, "disagree": 0, "too_close_to_tell": 5}, "mean_difference": -0.338, "mean_absolute_difference_as_percent_of_the_mean_size": 15.0, "mean_absolute_difference_in_changes_between_members_as_percent_of_their_mean_size": 58.2}, "LDA against r²SCAN+rVV10": {"on_each_member's_sign": {"agree": 6, "disagree": 0}, "on_each_pair's_order": {"agree": 10, "disagree": 0, "too_close_to_tell": 5}, "mean_difference": -0.383, "mean_absolute_difference_as_percent_of_the_mean_size": 17.0, "mean_absolute_difference_in_changes_between_members_as_percent_of_their_mean_size": 20.9}, "HSE06 against r²SCAN+rVV10": {"on_each_member's_sign": {"agree": 6, "disagree": 0}, "on_each_pair's_order": {"agree": 9, "disagree": 0, "too_close_to_tell": 6}, "mean_difference": 1.19, "mean_absolute_difference_as_percent_of_the_mean_size": 52.6, "mean_absolute_difference_in_changes_between_members_as_percent_of_their_mean_size": 25.4}, "dielectric-dependent hybrid against r²SCAN+rVV10": {"on_each_member's_sign": {"agree": 6, "disagree": 0}, "on_each_pair's_order": {"agree": 10, "disagree": 0, "too_close_to_tell": 5}, "mean_difference": 0.818, "mean_absolute_difference_as_percent_of_the_mean_size": 36.2, "mean_absolute_difference_in_changes_between_members_as_percent_of_their_mean_size": 73.1}}}]}